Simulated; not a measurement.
{"formula": "Ag3AuSe2", "space_group": "I4_132", "property": "self-trapping of a carrier as a small polaron", "of": {"carrier": "hole"}, "method": {"name": "r²SCAN supercell at one k-point, searched from several distortions in PBEsol, with the carrier's self-interaction avoided by taking its energy from an orbital of the distorted, neutral cell and its forces from a run with a twentieth of it", "program": "VASP 6.6.1, with our DFT code for the permittivities", "known_error": "In 34 cases in oxides and halides, of which only three were free holes, it agreed with measurement on whether a carrier traps itself."}, "notes": ["A starting distortion around a single atom was calculated for Ag and Se, and for no other element.", "The values leave out spin–orbit coupling.", "The remaining notes are on the crystal's structure and ground state.", "r²SCAN puts Cu's and Ag's filled d levels too high, so such a compound's gap is typically 0.6 to 1.1 eV too narrow, and can close."], "caution": "The crystal's structure or ground state is in some doubt; see the notes after the results.", "values": {"trapping_energy_eV": 0.0}, "structure": {"cell": {"a": 10.036}, "sites": [["Ag", "24f", 0.3708, 0, 0.25], ["Au", "8a", 0.125, 0.125, 0.125], ["Se", "16e", 0.2675, 0.2675, 0.2675]], "relaxed_in": "r²SCAN", "starting_structure": "a measured one from the Crystallography Open Database"}, "ground_state": {"method": "r²SCAN", "program": "our DFT code", "energy_above_hull_meV_per_atom": 0, "magnetic_order": "none"}, "notes_on_the_results": {"notes": ["The supercell has 48 atoms, and its images lie 10.0 Å apart. In that cell, at one mean-value k-point, away from Γ, VASP relaxed five starting distortions with PBEsol, in which none bound the hole, and then the likeliest of them with r²SCAN. In r²SCAN, at that k-point, the undistorted cell's highest filled orbital is 46% on Se, 45% on Ag and 9% on Au, counting only what lies within spheres about the atoms.", "No self-trapped hole was found. From the likeliest starting structure it spread too far to count as localised in both functionals, even when the forces that it exerts on the atoms were artificially increased. So the trapping energy is given as 0. A large polaron, wider than the cell, isn't ruled out.", "The remaining notes are on the crystal's structure and ground state.", "The ground state's band edges weren't searched for again with spin–orbit coupling, so its gap with that may be too wide."]}, "run_times": {"this_property": ["Our DFT code, r²SCAN DFPT permittivity and Born charges with their ground state (24 atoms, 3×3×3 k-mesh): 12 min on 16 vCPUs (AMD EPYC).", "Our DFT code, r²SCAN DFPT Γ-point phonons with their ground state (24 atoms, 3×3×3 k-mesh): 35 min on 16 vCPUs (AMD EPYC)."]}}